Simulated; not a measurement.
{"formula": "Ca2RuAgN", "space_group": "P4/mmm", "property": "Mössbauer parameters", "of": {"nucleus": "99Ru"}, "method": {"name": "r²SCAN", "program": "dft", "known_error": "In our tests its isomer shifts missed 11 measured ones by 0.06 mm/s on average, of a range of 1.9."}, "notes": ["The parameters are for atoms at rest. Velocities are for the γ ray of 89.4 keV. The coupling is eQVzz, for the excited level's tabulated quadrupole moment Q of +231 mb (Stone, IAEA, INDC(NDS)-0833, 2021).", "The isomer shift is against Ru metal, from the density at the nucleus by a straight line that is fitted to the measured shifts of 11 sites. Four of those are complex ions, which we calculated in salts of our own choice. We haven't compared this nucleus's calculated couplings with measured ones."], "values": {"sites": {"Ru": {"isomer_shift_mm_per_s": 0.01, "quadrupole_coupling_mm_per_s": -1.71, "Vzz_1e21_V_per_m2": -22.0, "asymmetry": 0, "Vzz_axis": "along c (towards a neighbouring N)"}}}, "structure": {"cell": {"a": 5.042, "c": 3.77}, "sites": [["Ca", "2e", 0, 0.5, 0.5], ["Ru", "1a", 0, 0, 0], ["Ag", "1c", 0.5, 0.5, 0], ["N", "1b", 0, 0, 0.5]], "relaxed_in": "r²SCAN", "starting_structure": "a calculated one from the Alexandria database"}, "ground_state": {"method": "r²SCAN", "program": "dft", "energy_above_hull_meV_per_atom": 65, "magnetic_order": "none"}, "notes_on_the_results": {"notes": ["By Löwdin's projections, Ru's d orbitals hold 7.22 electrons, and dxy + dx²−y² − (dxz + dyz)/2 − dz² is +0.98, with z along the axis of Vzz. These counts move charge from anions to cations, so they compare only between sites with like neighbours, and to about 0.03 electron. A positive imbalance makes Vzz more positive, but uneven p orbitals, which aren't counted, often outweigh it."]}, "run_times": {"this_property": ["r²SCAN single point with electric field gradients, 2 runs (5 atoms): 17 s (1,944 k-points) and 29 s (3,840 k-points) on 4 vCPUs (AMD EPYC).", "r²SCAN single point (5 atoms, 882 k-points): 12 s on 4 vCPUs (AMD EPYC).", "Together these used 3.9 vCPU-minutes."]}}